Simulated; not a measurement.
{"material": "Mo on AlGaN₂(10-10)", "family": "contacts to nitride semiconductors", "design": {"semiconductor": "AlGaN2", "face": "(10-10)", "contact": "Mo"}, "name": "Mo on AlGaN₂(10-10)", "semiconductor": "AlGaN2", "semiconductor_face": "(10-10)", "contact": "Mo", "contact_structure": "bcc", "contact_space_group": "Im-3m", "spin": "none, so any magnetic order is left out", "terminating_element": null, "segregated_element": null, "method": "Periodic cells of alternating semiconductor and contact, each with two interfaces and its own orientation of the contact, which takes the strain. The learned potential PET-MAD chose each cell's endings and arrangement. Our DFT code then relaxed all but the semiconductor's middle in r²SCAN (PAW, 480 eV). A barrier joins r²SCAN's Fermi level to the bulk's HSE06 band edges through the electrostatic potential in that middle, with spin–orbit coupling in the valence edge. It is the named face's, and the interface energy is the mean of that face's and the opposite one's. The interface energy is against the bulk semiconductor and the strained contact, whose strain energy is the learned potential's, at the chemical potentials given, and against the pure element for any added atoms. A relaxation has settled once its forces are under 0.12 eV/Å and the next step promises under 0.03 eV, or once they are under 0.35 eV/Å and two steps have gained under 0.03 eV.", "check_against_measurements": {"summary": "This method failed its comparison with measurements on such contacts. Against published electron barriers of 13 contacts on GaN and AlN, it was 1.16 eV off (root mean square), though studies of n-type and p-type layers differ by more than that among themselves. Within one study, the difference between two contacts was 1.00 eV off, which is worse than the 0.42 eV of predicting none. AlGaN₂, BN, most compounds and interface energies are unchecked. That comparison came before the search was made to favour stoichiometric faces, and a rerun of most of its cases was still worse than predicting none. The calculated gaps of GaN and AlN are 3.15 and 5.61 eV, against a measured 3.43 (Liu et al., MRS Proceedings) and 6.02 (Physical Review B 82, 075208, 2010). So these values are this method's, and aren't known to be a real contact's.", "properties": {}}, "notes": ["this face is nonpolar, but the ordered crystal's two sides differ, so the barrier is one side's, and is rough, as the potential's slope in the semiconductor's middle is followed in a straight line to the face", "every interface is clean and at 0 K; the search lets the outer 3 to 4 Å of each crystal mix, which for a reactive metal can take up most or all of the contact, as that may be only 11 Å thick", "the search is short and can miss the lowest arrangement, and the barriers have no image lowering or band bending", "the k-mesh is shifted to leave out the zone's centre, so states at a band's very edge aren't sampled; a negative barrier means that the Fermi level lies in the band, and its size is rough", "VASP supplied the band edges' small steps from the k-mesh to the true extrema, and the spin–orbit shift", "AlGaN₂ is an ordered crystal, which stands for the alloy with equal parts"], "caution": "Some of these results are doubtful; see the notes after them.", "electron_barrier_eV": 1.84, "hole_barrier_eV": 2.35, "hse06_band_gap_eV": 4.18, "interface_energy_J_per_m2": 1.93, "values_are": "means over the cells", "cells_without_a_result": 0, "barrier_standard_error_eV": 0.16, "barrier_standard_error_is": "from the 0.27 eV by which such a contact's cells usually scatter", "chemical_potentials_against_the_elements_eV": {"Al": -1.51, "Ga": -1.51, "N": -0.76, "Mo": 0.0}, "cells": [{"contact_face": "(310)", "contact_strains_percent": [2.3, -0.2], "area_angstrom2": 64.1, "formula": "Al38Ga36Mo52N81", "electron_barrier_eV": 1.8, "hole_barrier_eV": 2.38, "interface_energy_J_per_m2": 1.85, "rough_electron_barrier_at_the_opposite_face_eV": 1.82, "k_mesh": [4, 4, 1], "largest_force_eV_per_angstrom": 0.107, "relaxation_settled": true, "thickest_mixed_layer_angstrom": 0.6, "contact_atoms": 52, "contact_atoms_over_3.6_angstrom_from_the_semiconductors": 28, "structure_from_the_learned_potential": {"lattice_angstrom": [[6.291, 0.0, 0.0], [0.0, 10.195, 0.0], [1.616, 3.372, 39.232]], "species": ["Mo", "Mo", "Mo", "Mo", "Mo", "Mo", "Mo", "Mo", "Mo", "Mo", "Mo", "Mo", "N", "Mo", "Mo", "Mo", "Mo", "N", "N", "N", "N", "Al", "N", "N", "N", "Al", "Al", "Al", "Ga", "Ga", "N", "N", "Ga", "Ga", "N", "N", "N", "Al", "N", "Al", "N", "N", "Al", "Al", "N", "N", "N", "N", "Ga", "Ga", "Ga", "Ga", "Al", "N", "Al", "N", "Al", "N", "Al", "N", "Ga", "N", "Ga", "N", "Ga", "N", "Ga", "N", "Al", "N", "Al", "N", "Al", "N", "Al", "N", "Ga", "N", "Ga", "N", "Ga", "N", "Ga", "N", "Al", "N", "Al", "N", "Al", "N", "Al", "N", "Ga", "N", "Ga", "N", "Ga", "N", "Ga", "N", "Al", "N", "Al", "N", "Al", "N", "Al", "N", "Ga", "N", "Ga", "N", "Ga", "N", "Ga", "N", "Al", "N", "Al", "N", "Al", "N", "Al", "N", "Ga", "N", "Ga", "N", "Ga", "N", "Ga", "N", "Al", "Al", "N", "N", "N", "N", "Al", "Al", "N", "N", "Ga", "Ga", "Ga", "Ga", "N", "N", "Al", "Al", "N", "N", "N", "N", "Al", "Al", "N", "N", "Ga", "Ga", "Ga", "Ga", "N", "N", "Al", "Al", "N", "N", "N", "N", "Mo", "Mo", "N", "Mo", "Mo", "Mo", "Mo", "Mo", "Mo", "Mo", "Mo", "Mo", "Mo", "Mo", "Mo", "Mo", "Mo", "Mo", "Mo", "Mo", "Mo", "Mo", "Mo", "Mo", "Mo", "Mo", "Mo", "Mo", "Mo", "Mo", "Mo", "Mo", "Mo", "Mo", "Mo", "Mo", "Mo"], "cartesian_positions_angstrom": [[3.09, 6.305, -16.391], [6.259, 6.296, -16.371], [4.67, 1.276, -16.366], [1.528, 1.254, -16.362], [4.655, 8.304, -15.62], [6.289, 3.301, -15.327], [1.515, 8.367, -15.354], [3.131, 3.321, -15.292], [6.154, 0.239, -14.515], [3.147, 0.195, -14.499], [1.506, 5.38, -14.333], [4.67, 5.407, -14.307], [4.645, 9.106, -13.717], [3.202, 7.576, -13.436], [6.13, 7.673, -13.394], [1.382, 2.445, -13.19], [4.476, 2.492, -13.143], [6.279, 5.76, -13.021], [6.138, 1.109, -12.804], [2.978, 1.081, -12.792], [3.178, 3.28, -11.505], [3.167, 5.157, -11.453], [0.032, 3.247, -11.47], [3.119, 8.314, -11.455], [6.284, 8.358, -11.436], [0.014, 5.103, -11.297], [3.113, 10.21, -11.253], [6.256, 0.052, -11.253], [1.564, 7.649, -10.502], [4.701, 7.658, -10.496], [1.605, 5.688, -10.456], [4.711, 5.696, -10.45], [1.613, 2.537, -10.435], [4.751, 2.533, -10.424], [1.548, 0.574, -10.358], [4.684, 0.572, -10.356], [1.586, 3.218, -8.656], [1.59, 5.118, -8.628], [1.567, 8.293, -8.665], [4.713, 5.12, -8.625], [4.725, 3.22, -8.652], [4.712, 8.295, -8.662], [1.562, 10.183, -8.565], [4.707, 10.184, -8.562], [0.005, 5.674, -7.733], [3.149, 5.679, -7.717], [6.282, 0.582, -7.692], [3.136, 0.58, -7.69], [6.288, 7.635, -7.733], [3.14, 7.638, -7.729], [0.009, 2.548, -7.718], [3.152, 2.544, -7.714], [3.144, 0.005, -5.879], [3.144, 8.307, -5.917], [3.147, 5.109, -5.893], [3.146, 3.214, -5.914], [-0.001, 0.005, -5.88], [-0.001, 8.305, -5.919], [0.002, 5.11, -5.899], [0.001, 3.215, -5.916], [1.573, 7.647, -4.994], [1.573, 5.681, -4.994], [1.573, 2.55, -4.994], [1.573, 0.584, -4.994], [4.718, 7.647, -4.994], [4.718, 5.681, -4.994], [4.718, 2.55, -4.994], [4.718, 0.584, -4.994], [4.718, 0.012, -3.178], [4.718, 8.314, -3.178], [4.718, 5.109, -3.178], [4.718, 3.217, -3.178], [1.573, 0.012, -3.178], [1.573, 8.314, -3.178], [1.573, 5.109, -3.178], [1.573, 3.217, -3.178], [3.145, 7.647, -2.27], [3.145, 5.681, -2.27], [3.145, 2.55, -2.27], [3.145, 0.584, -2.27], [0.0, 7.647, -2.27], [0.0, 5.681, -2.27], [0.0, 2.55, -2.27], [0.0, 0.584, -2.27], [0.0, 0.012, -0.454], [0.0, 8.314, -0.454], [0.0, 5.109, -0.454], [0.0, 3.217, -0.454], [3.145, 0.012, -0.454], [3.145, 8.314, -0.454], [3.145, 5.109, -0.454], [3.145, 3.217, -0.454], [4.718, 7.647, 0.454], [4.718, 5.681, 0.454], [4.718, 2.55, 0.454], [4.718, 0.584, 0.454], [1.573, 7.647, 0.454], [1.573, 5.681, 0.454], [1.573, 2.55, 0.454], [1.573, 0.584, 0.454], [1.573, 0.012, 2.27], [1.573, 8.314, 2.27], [1.573, 5.109, 2.27], [1.573, 3.217, 2.27], [4.718, 0.012, 2.27], [4.718, 8.314, 2.27], [4.718, 5.109, 2.27], [4.718, 3.217, 2.27], [0.0, 7.647, 3.178], [0.0, 5.681, 3.178], [0.0, 2.55, 3.178], [0.0, 0.584, 3.178], [3.145, 7.647, 3.178], [3.145, 5.681, 3.178], [3.145, 2.55, 3.178], [3.145, 0.584, 3.178], [3.145, 0.012, 4.994], [3.145, 8.314, 4.994], [3.145, 5.109, 4.994], [3.145, 3.217, 4.994], [0.0, 0.012, 4.994], [0.0, 8.314, 4.994], [0.0, 5.109, 4.994], [0.0, 3.217, 4.994], [1.573, 7.638, 5.884], [1.572, 5.677, 5.936], [1.573, 2.561, 5.898], [1.572, 0.595, 5.876], [4.718, 7.638, 5.884], [4.718, 5.677, 5.936], [4.718, 2.561, 5.898], [4.718, 0.595, 5.876], [4.718, 10.21, 7.659], [1.574, 10.21, 7.659], [4.718, 8.307, 7.706], [1.573, 8.307, 7.706], [4.718, 3.22, 7.735], [1.573, 3.22, 7.735], [1.572, 5.107, 7.773], [4.72, 5.107, 7.773], [6.291, 0.607, 8.535], [3.146, 0.603, 8.539], [6.291, 7.607, 8.571], [3.146, 7.61, 8.576], [3.146, 2.571, 8.626], [6.291, 2.575, 8.63], [3.145, 5.663, 8.721], [6.29, 5.662, 8.729], [0.001, 10.178, 10.282], [3.146, 10.176, 10.289], [6.291, 8.306, 10.385], [3.146, 8.305, 10.396], [3.146, 3.223, 10.492], [0.001, 3.226, 10.5], [3.146, 5.122, 10.61], [0.001, 5.128, 10.632], [1.571, 0.528, 11.141], [4.721, 0.528, 11.141], [4.724, 7.646, 11.234], [1.567, 7.646, 11.233], [4.717, 2.502, 11.326], [1.576, 2.502, 11.326], [1.579, 5.741, 11.527], [4.711, 5.741, 11.528], [1.559, 10.108, 12.905], [4.731, 10.108, 12.905], [4.756, 8.253, 13.149], [1.537, 8.254, 13.15], [4.713, 2.572, 13.236], [1.577, 2.569, 13.236], [4.565, 6.331, 13.719], [1.726, 6.33, 13.718], [3.144, 4.865, 14.029], [6.29, 1.631, 14.182], [3.144, 1.54, 14.183], [3.146, 8.578, 14.654], [6.291, 8.634, 14.7], [4.648, 3.663, 14.924], [1.636, 3.66, 14.927], [-0.0, 5.659, 15.72], [1.569, 0.453, 15.956], [4.722, 0.453, 15.956], [3.144, 5.705, 15.997], [1.559, 7.644, 16.822], [4.726, 7.644, 16.82], [3.147, 2.617, 16.918], [0.0, 2.615, 16.937], [6.29, 9.671, 17.813], [3.144, 9.677, 17.827], [4.726, 4.625, 17.901], [1.563, 4.626, 17.901], [4.722, 1.546, 18.852], [1.563, 1.549, 18.848], [3.146, 6.667, 18.902], [6.291, 6.65, 18.824], [3.141, 3.605, 19.865], [6.287, 3.613, 19.884], [1.577, 8.672, 19.866], [4.721, 8.668, 19.856], [1.577, 5.645, 20.878], [4.706, 5.649, 20.879], [6.285, 0.499, 20.768], [3.147, 0.522, 20.846], [6.283, 7.668, 21.888], [3.145, 7.67, 21.898], [4.702, 2.571, 21.774], [1.578, 2.563, 21.773]]}, "structure_relaxed_in_r2scan": {"lattice_angstrom": [[6.291, 0.0, 0.0], [0.0, 10.195, 0.0], [1.724, 3.422, 39.235]], "species": ["Mo", "Mo", "Mo", "Mo", "Mo", "Mo", "Mo", "Mo", "Mo", "Mo", "Mo", "Mo", "N", "Mo", "Mo", "Mo", "Mo", "N", "N", "N", "N", "Al", "N", "N", "N", "Al", "Al", "Al", "Ga", "Ga", "N", "N", "Ga", "Ga", "N", "N", "N", "Al", "N", "Al", "N", "N", "Al", "Al", "N", "N", "N", "N", "Ga", "Ga", "Ga", "Ga", "Al", "N", "Al", "N", "Al", "N", "Al", "N", "Ga", "N", "Ga", "N", "Ga", "N", "Ga", "N", "Al", "N", "Al", "N", "Al", "N", "Al", "N", "Ga", "N", "Ga", "N", "Ga", "N", "Ga", "N", "Al", "N", "Al", "N", "Al", "N", "Al", "N", "Ga", "N", "Ga", "N", "Ga", "N", "Ga", "N", "Al", "N", "Al", "N", "Al", "N", "Al", "N", "Ga", "N", "Ga", "N", "Ga", "N", "Ga", "N", "Al", "N", "Al", "N", "Al", "N", "Al", "N", "Ga", "N", "Ga", "N", "Ga", "N", "Ga", "N", "Al", "Al", "N", "N", "N", "N", "Al", "Al", "N", "N", "Ga", "Ga", "Ga", "Ga", "N", "N", "Al", "Al", "N", "N", "N", "N", "Al", "Al", "N", "N", "Ga", "Ga", "Ga", "Ga", "N", "N", "Al", "Al", "N", "N", "N", "N", "Mo", "Mo", "N", "Mo", "Mo", "Mo", "Mo", "Mo", "Mo", "Mo", "Mo", "Mo", "Mo", "Mo", "Mo", "Mo", "Mo", "Mo", "Mo", "Mo", "Mo", "Mo", "Mo", "Mo", "Mo", "Mo", "Mo", "Mo", "Mo", "Mo", "Mo", "Mo", "Mo", "Mo", "Mo", "Mo", "Mo"], "cartesian_positions_angstrom": [[2.967, 6.269, -16.425], [6.151, 6.265, -16.414], [4.544, 1.237, -16.372], [1.433, 1.25, -16.429], [4.546, 8.262, -15.637], [6.149, 3.268, -15.401], [1.412, 8.347, -15.378], [2.99, 3.306, -15.364], [6.028, 0.218, -14.54], [3.045, 0.178, -14.516], [1.363, 5.332, -14.368], [4.531, 5.375, -14.306], [4.569, 9.062, -13.74], [3.132, 7.564, -13.486], [6.076, 7.653, -13.427], [1.15, 2.198, -13.438], [4.378, 2.533, -13.106], [6.173, 5.736, -13.024], [5.892, 1.109, -12.799], [2.887, 1.146, -12.83], [3.294, 3.274, -11.364], [3.21, 5.145, -11.438], [0.043, 3.236, -11.412], [3.098, 8.334, -11.468], [6.258, 8.365, -11.46], [0.008, 5.086, -11.296], [3.085, 10.236, -11.284], [6.207, 0.06, -11.256], [1.548, 7.654, -10.533], [4.682, 7.674, -10.511], [1.611, 5.695, -10.472], [4.734, 5.725, -10.419], [1.649, 2.57, -10.507], [4.808, 2.553, -10.367], [1.518, 0.594, -10.386], [4.649, 0.584, -10.337], [1.598, 3.217, -8.663], [1.596, 5.117, -8.649], [1.56, 8.304, -8.676], [4.723, 5.131, -8.62], [4.743, 3.233, -8.588], [4.706, 8.303, -8.655], [1.553, 10.201, -8.598], [4.694, 10.191, -8.566], [0.019, 5.684, -7.724], [3.148, 5.687, -7.713], [6.279, 0.587, -7.691], [3.123, 0.586, -7.687], [6.287, 7.642, -7.744], [3.131, 7.644, -7.741], [0.033, 2.552, -7.715], [3.152, 2.55, -7.718], [3.141, 0.006, -5.889], [3.144, 8.306, -5.914], [3.145, 5.11, -5.903], [3.145, 3.214, -5.902], [-0.0, 0.005, -5.891], [-0.0, 8.305, -5.915], [0.004, 5.111, -5.907], [0.007, 3.215, -5.9], [1.573, 7.647, -4.994], [1.573, 5.681, -4.994], [1.573, 2.55, -4.994], [1.573, 0.584, -4.994], [4.718, 7.647, -4.994], [4.718, 5.681, -4.994], [4.718, 2.55, -4.994], [4.718, 0.584, -4.994], [4.718, 0.012, -3.178], [4.718, 8.314, -3.178], [4.718, 5.109, -3.178], [4.718, 3.217, -3.178], [1.573, 0.012, -3.178], [1.573, 8.314, -3.178], [1.573, 5.109, -3.178], [1.573, 3.217, -3.178], [3.145, 7.647, -2.27], [3.145, 5.681, -2.27], [3.145, 2.55, -2.27], [3.145, 0.584, -2.27], [0.0, 7.647, -2.27], [0.0, 5.681, -2.27], [0.0, 2.55, -2.27], [0.0, 0.584, -2.27], [0.0, 0.012, -0.454], [0.0, 8.314, -0.454], [0.0, 5.109, -0.454], [0.0, 3.217, -0.454], [3.145, 0.012, -0.454], [3.145, 8.314, -0.454], [3.145, 5.109, -0.454], [3.145, 3.217, -0.454], [4.718, 7.647, 0.454], [4.718, 5.681, 0.454], [4.718, 2.55, 0.454], [4.718, 0.584, 0.454], [1.573, 7.647, 0.454], [1.573, 5.681, 0.454], [1.573, 2.55, 0.454], [1.573, 0.584, 0.454], [1.573, 0.012, 2.27], [1.573, 8.314, 2.27], [1.573, 5.109, 2.27], [1.573, 3.217, 2.27], [4.718, 0.012, 2.27], [4.718, 8.314, 2.27], [4.718, 5.109, 2.27], [4.718, 3.217, 2.27], [0.0, 7.647, 3.178], [0.0, 5.681, 3.178], [0.0, 2.55, 3.178], [0.0, 0.584, 3.178], [3.145, 7.647, 3.178], [3.145, 5.681, 3.178], [3.145, 2.55, 3.178], [3.145, 0.584, 3.178], [3.145, 0.012, 4.994], [3.145, 8.314, 4.994], [3.145, 5.109, 4.994], [3.145, 3.217, 4.994], [0.0, 0.012, 4.994], [0.0, 8.314, 4.994], [0.0, 5.109, 4.994], [0.0, 3.217, 4.994], [1.573, 7.637, 5.893], [1.573, 5.679, 5.929], [1.572, 2.56, 5.907], [1.573, 0.597, 5.868], [4.718, 7.637, 5.893], [4.718, 5.679, 5.928], [4.718, 2.56, 5.906], [4.718, 0.597, 5.868], [4.718, 10.212, 7.659], [1.573, 10.212, 7.659], [4.718, 8.308, 7.706], [1.572, 8.308, 7.706], [4.718, 3.221, 7.73], [1.572, 3.221, 7.73], [1.572, 5.11, 7.776], [4.718, 5.11, 7.776], [6.29, 0.61, 8.519], [3.146, 0.608, 8.522], [6.291, 7.611, 8.593], [3.145, 7.611, 8.593], [3.145, 2.573, 8.635], [6.29, 2.574, 8.639], [3.145, 5.666, 8.712], [6.291, 5.666, 8.714], [-0.0, 10.179, 10.279], [3.145, 10.177, 10.284], [6.291, 8.309, 10.398], [3.146, 8.308, 10.397], [3.145, 3.227, 10.486], [-0.001, 3.224, 10.493], [3.145, 5.13, 10.633], [0.0, 5.128, 10.637], [1.572, 0.526, 11.107], [4.719, 0.527, 11.109], [4.718, 7.642, 11.251], [1.573, 7.642, 11.253], [4.714, 2.482, 11.315], [1.576, 2.481, 11.313], [1.571, 5.753, 11.507], [4.72, 5.753, 11.509], [1.551, 10.156, 12.896], [4.74, 10.153, 12.896], [4.723, 8.285, 13.156], [1.571, 8.287, 13.159], [4.705, 2.505, 13.216], [1.588, 2.495, 13.213], [4.609, 6.352, 13.808], [1.68, 6.353, 13.815], [3.146, 4.925, 14.071], [6.289, 1.652, 14.216], [3.145, 1.551, 14.221], [3.147, 8.574, 14.661], [6.289, 8.581, 14.637], [4.658, 3.634, 14.909], [1.633, 3.628, 14.909], [-0.004, 5.674, 15.783], [1.57, 0.469, 15.976], [4.718, 0.469, 15.976], [3.14, 5.724, 15.996], [1.551, 7.674, 16.838], [4.73, 7.673, 16.837], [3.138, 2.627, 16.945], [-0.004, 2.605, 16.971], [6.288, 9.676, 17.843], [3.137, 9.662, 17.874], [4.728, 4.627, 17.87], [1.556, 4.63, 17.87], [4.718, 1.554, 18.856], [1.571, 1.555, 18.857], [3.149, 6.653, 18.879], [6.287, 6.664, 18.852], [3.134, 3.627, 19.841], [6.285, 3.635, 19.9], [1.575, 8.69, 19.845], [4.718, 8.685, 19.839], [1.563, 5.67, 20.861], [4.703, 5.666, 20.862], [6.275, 0.535, 20.774], [3.151, 0.556, 20.839], [6.262, 7.698, 21.871], [3.129, 7.712, 21.839], [4.699, 2.593, 21.783], [1.588, 2.602, 21.794]]}}, {"contact_face": "(310)", "contact_strains_percent": [2.3, -0.2], "area_angstrom2": 64.1, "formula": "Al41Ga37Mo52N82", "electron_barrier_eV": 1.69, "hole_barrier_eV": 2.49, "interface_energy_J_per_m2": 1.96, "rough_electron_barrier_at_the_opposite_face_eV": 1.82, "k_mesh": [4, 4, 1], "largest_force_eV_per_angstrom": 0.11, "relaxation_settled": true, "thickest_mixed_layer_angstrom": 0.3, "contact_atoms": 52, "contact_atoms_over_3.6_angstrom_from_the_semiconductors": 27, "structure_from_the_learned_potential": {"lattice_angstrom": [[6.291, 0.0, 0.0], [0.0, 10.195, 0.0], [-2.385, 4.916, 40.238]], "species": ["Mo", "Mo", "Mo", "Mo", "Mo", "Mo", "Mo", "Mo", "Mo", "Mo", "Mo", "Mo", "Mo", "Mo", "N", "Mo", "Mo", "N", "N", "N", "Ga", "Al", "N", "N", "Al", "Al", "Al", "N", "Al", "N", "Ga", "Ga", "N", "N", "N", "N", "Ga", "Ga", "N", "N", "Al", "Al", "Al", "Al", "N", "N", "Ga", "Ga", "N", "N", "N", "N", "Ga", "Ga", "Al", "N", "Al", "N", "Al", "N", "Al", "N", "Ga", "N", "Ga", "N", "Ga", "N", "Ga", "N", "Al", "N", "Al", "N", "Al", "N", "Al", "N", "Ga", "N", "Ga", "N", "Ga", "N", "Ga", "N", "Al", "N", "Al", "N", "Al", "N", "Al", "N", "Ga", "N", "Ga", "N", "Ga", "N", "Ga", "N", "Al", "N", "Al", "N", "Al", "N", "Al", "N", "Ga", "N", "Ga", "N", "Ga", "N", "Ga", "N", "Al", "N", "Al", "N", "Al", "N", "Al", "N", "Ga", "N", "Ga", "N", "Ga", "N", "Ga", "N", "Al", "Al", "Al", "Al", "N", "N", "N", "N", "N", "N", "N", "Ga", "N", "Ga", "Ga", "Ga", "Al", "Al", "Al", "Al", "N", "N", "N", "N", "N", "N", "Ga", "Ga", "Ga", "Ga", "N", "N", "Al", "Al", "N", "N", "N", "N", "Al", "Al", "N", "N", "Mo", "Mo", "Mo", "Mo", "Mo", "Mo", "Mo", "Mo", "Mo", "Mo", "Mo", "Mo", "Mo", "Mo", "Mo", "Mo", "Mo", "Mo", "Mo", "Mo", "Mo", "Mo", "Mo", "Mo", "Mo", "Mo", "Mo", "Mo", "Mo", "Mo", "Mo", "Mo", "Mo", "Mo", "Mo", "Mo"], "cartesian_positions_angstrom": [[1.595, 5.203, -16.859], [4.738, 5.197, -16.854], [3.149, 10.246, -16.735], [0.019, 10.248, -16.728], [4.729, 8.282, -15.939], [3.157, 3.096, -15.83], [0.02, 3.102, -15.814], [1.595, 8.236, -15.651], [6.269, 6.266, -14.863], [3.222, 6.172, -14.838], [1.593, 1.016, -14.618], [4.724, 0.978, -14.584], [4.751, 4.227, -14.037], [1.598, 4.337, -14.036], [4.702, 7.406, -13.981], [6.115, 8.913, -13.687], [3.308, 8.884, -13.681], [0.02, 5.227, -13.115], [3.114, 0.582, -13.054], [0.035, 0.612, -13.035], [3.138, 2.536, -12.992], [0.038, 2.466, -12.954], [6.278, 8.375, -11.556], [3.149, 8.372, -11.553], [3.147, 5.044, -11.357], [0.004, 5.039, -11.273], [3.14, 10.219, -11.222], [0.004, 3.131, -11.23], [0.006, 10.216, -11.212], [3.145, 3.167, -11.188], [1.569, 7.666, -10.656], [4.716, 7.662, -10.628], [4.706, 5.683, -10.488], [1.587, 5.689, -10.486], [4.716, 0.58, -10.372], [1.576, 0.58, -10.363], [4.723, 2.514, -10.311], [1.571, 2.515, -10.302], [1.571, 8.28, -8.746], [4.716, 8.281, -8.736], [4.711, 5.129, -8.614], [1.581, 5.133, -8.614], [4.717, 10.163, -8.576], [1.574, 10.161, -8.572], [4.719, 3.232, -8.56], [1.572, 3.236, -8.556], [6.292, 7.646, -7.779], [3.143, 7.648, -7.777], [6.29, 5.688, -7.738], [3.146, 5.691, -7.725], [6.29, 0.571, -7.702], [3.146, 0.571, -7.7], [3.146, 2.545, -7.668], [6.29, 2.546, -7.666], [3.146, -0.004, -5.883], [3.144, 8.299, -5.94], [3.146, 5.117, -5.894], [3.145, 3.222, -5.884], [0.0, -0.005, -5.884], [0.0, 8.297, -5.941], [0.0, 5.118, -5.899], [-0.0, 3.222, -5.883], [1.573, 7.647, -4.994], [1.573, 5.681, -4.994], [1.573, 2.55, -4.994], [1.573, 0.584, -4.994], [4.718, 7.647, -4.994], [4.718, 5.681, -4.994], [4.718, 2.55, -4.994], [4.718, 0.584, -4.994], [4.718, 0.012, -3.178], [4.718, 8.314, -3.178], [4.718, 5.109, -3.178], [4.718, 3.217, -3.178], [1.573, 0.012, -3.178], [1.573, 8.314, -3.178], [1.573, 5.109, -3.178], [1.573, 3.217, -3.178], [3.145, 7.647, -2.27], [3.145, 5.681, -2.27], [3.145, 2.55, -2.27], [3.145, 0.584, -2.27], [0.0, 7.647, -2.27], [0.0, 5.681, -2.27], [0.0, 2.55, -2.27], [0.0, 0.584, -2.27], [0.0, 0.012, -0.454], [0.0, 8.314, -0.454], [0.0, 5.109, -0.454], [0.0, 3.217, -0.454], [3.145, 0.012, -0.454], [3.145, 8.314, -0.454], [3.145, 5.109, -0.454], [3.145, 3.217, -0.454], [4.718, 7.647, 0.454], [4.718, 5.681, 0.454], [4.718, 2.55, 0.454], [4.718, 0.584, 0.454], [1.573, 7.647, 0.454], [1.573, 5.681, 0.454], [1.573, 2.55, 0.454], [1.573, 0.584, 0.454], [1.573, 0.012, 2.27], [1.573, 8.314, 2.27], [1.573, 5.109, 2.27], [1.573, 3.217, 2.27], [4.718, 0.012, 2.27], [4.718, 8.314, 2.27], [4.718, 5.109, 2.27], [4.718, 3.217, 2.27], [0.0, 7.647, 3.178], [0.0, 5.681, 3.178], [0.0, 2.55, 3.178], [0.0, 0.584, 3.178], [3.145, 7.647, 3.178], [3.145, 5.681, 3.178], [3.145, 2.55, 3.178], [3.145, 0.584, 3.178], [3.145, 0.012, 4.994], [3.145, 8.314, 4.994], [3.145, 5.109, 4.994], [3.145, 3.217, 4.994], [0.0, 0.012, 4.994], [0.0, 8.314, 4.994], [0.0, 5.109, 4.994], [0.0, 3.217, 4.994], [1.576, 7.65, 5.898], [1.57, 5.685, 5.912], [1.57, 2.552, 5.898], [1.575, 0.587, 5.912], [4.723, 7.649, 5.894], [4.717, 5.686, 5.901], [4.714, 2.551, 5.894], [4.719, 0.588, 5.901], [4.731, 10.206, 7.702], [4.707, 5.109, 7.702], [1.589, 10.208, 7.719], [1.558, 5.11, 7.719], [4.683, 3.215, 7.716], [4.753, 8.313, 7.716], [1.542, 3.215, 7.725], [1.604, 8.312, 7.725], [0.002, 0.586, 8.623], [3.144, 5.684, 8.623], [6.266, 5.686, 8.637], [6.25, 2.553, 8.613], [3.17, 0.589, 8.636], [3.187, 7.65, 8.613], [3.112, 2.551, 8.624], [0.034, 7.648, 8.624], [3.126, 5.099, 10.412], [0.022, 10.197, 10.413], [6.22, 5.11, 10.438], [3.219, 10.208, 10.437], [6.175, 3.222, 10.431], [3.262, 8.32, 10.431], [3.045, 3.208, 10.459], [0.101, 8.306, 10.46], [1.555, 5.701, 11.274], [1.593, 0.604, 11.273], [1.702, 7.649, 11.351], [1.445, 2.552, 11.351], [4.619, 2.564, 11.383], [4.819, 7.662, 11.383], [4.664, 5.702, 11.429], [4.774, 0.604, 11.43], [1.421, 5.054, 12.992], [1.722, 10.15, 12.99], [2.169, 8.368, 13.105], [0.975, 3.272, 13.104], [4.273, 3.306, 13.138], [5.157, 8.403, 13.14], [4.258, 5.201, 13.259], [5.176, 0.101, 13.262], [2.557, 1.094, 14.106], [0.591, 6.193, 14.111], [0.543, 8.147, 14.482], [3.726, 7.996, 14.481], [5.707, 2.905, 14.477], [2.602, 3.048, 14.479], [2.314, 5.966, 15.425], [0.827, 0.869, 15.425], [3.938, 0.875, 15.551], [5.494, 5.97, 15.555], [5.433, 9.055, 16.503], [4.0, 3.961, 16.504], [0.846, 3.923, 16.52], [2.297, 9.016, 16.522], [0.744, 7.024, 17.467], [2.397, 1.93, 17.46], [3.877, 7.016, 17.489], [5.555, 1.922, 17.478], [5.5, 4.976, 18.503], [2.356, 4.996, 18.46], [0.782, 10.085, 18.458], [3.928, 10.07, 18.485], [0.789, 2.947, 19.477], [3.942, 2.946, 19.467], [2.346, 8.026, 19.492], [5.485, 8.03, 19.483], [2.353, 0.911, 20.442], [5.501, 0.909, 20.442], [3.923, 5.994, 20.487], [0.778, 6.004, 20.486], [3.925, 9.048, 21.467], [0.77, 9.058, 21.458], [5.5, 3.963, 21.514], [2.355, 3.991, 21.431], [5.503, 6.999, 22.516], [2.346, 7.001, 22.524], [0.769, 1.931, 22.429], [3.93, 1.933, 22.412]]}, "structure_relaxed_in_r2scan": {"lattice_angstrom": [[6.291, 0.0, 0.0], [0.0, 10.195, 0.0], [-2.392, 4.896, 40.189]], "species": ["Mo", "Mo", "Mo", "Mo", "Mo", "Mo", "Mo", "Mo", "Mo", "Mo", "Mo", "Mo", "Mo", "Mo", "N", "Mo", "Mo", "N", "N", "N", "Ga", "Al", "N", "N", "Al", "Al", "Al", "N", "Al", "N", "Ga", "Ga", "N", "N", "N", "N", "Ga", "Ga", "N", "N", "Al", "Al", "Al", "Al", "N", "N", "Ga", "Ga", "N", "N", "N", "N", "Ga", "Ga", "Al", "N", "Al", "N", "Al", "N", "Al", "N", "Ga", "N", "Ga", "N", "Ga", "N", "Ga", "N", "Al", "N", "Al", "N", "Al", "N", "Al", "N", "Ga", "N", "Ga", "N", "Ga", "N", "Ga", "N", "Al", "N", "Al", "N", "Al", "N", "Al", "N", "Ga", "N", "Ga", "N", "Ga", "N", "Ga", "N", "Al", "N", "Al", "N", "Al", "N", "Al", "N", "Ga", "N", "Ga", "N", "Ga", "N", "Ga", "N", "Al", "N", "Al", "N", "Al", "N", "Al", "N", "Ga", "N", "Ga", "N", "Ga", "N", "Ga", "N", "Al", "Al", "Al", "Al", "N", "N", "N", "N", "N", "N", "N", "Ga", "N", "Ga", "Ga", "Ga", "Al", "Al", "Al", "Al", "N", "N", "N", "N", "N", "N", "Ga", "Ga", "Ga", "Ga", "N", "N", "Al", "Al", "N", "N", "N", "N", "Al", "Al", "N", "N", "Mo", "Mo", "Mo", "Mo", "Mo", "Mo", "Mo", "Mo", "Mo", "Mo", "Mo", "Mo", "Mo", "Mo", "Mo", "Mo", "Mo", "Mo", "Mo", "Mo", "Mo", "Mo", "Mo", "Mo", "Mo", "Mo", "Mo", "Mo", "Mo", "Mo", "Mo", "Mo", "Mo", "Mo", "Mo", "Mo"], "cartesian_positions_angstrom": [[1.613, 5.206, -16.859], [4.753, 5.22, -16.856], [3.152, 10.268, -16.757], [0.038, 10.272, -16.75], [4.728, 8.305, -15.926], [3.154, 3.099, -15.852], [0.032, 3.1, -15.844], [1.597, 8.254, -15.714], [6.299, 6.265, -14.841], [3.223, 6.173, -14.814], [1.577, 0.959, -14.571], [4.726, 0.958, -14.578], [4.764, 4.225, -14.117], [1.614, 4.354, -14.063], [4.713, 7.471, -14.022], [6.162, 8.927, -13.76], [3.274, 8.908, -13.759], [-0.009, 5.19, -13.108], [3.141, 0.609, -13.06], [0.013, 0.648, -13.049], [3.15, 2.567, -12.994], [0.035, 2.51, -12.925], [6.287, 8.387, -11.552], [3.144, 8.382, -11.549], [3.134, 5.044, -11.367], [-0.006, 5.038, -11.278], [3.145, 10.222, -11.244], [0.007, 3.141, -11.178], [0.001, 10.221, -11.237], [3.146, 3.165, -11.156], [1.57, 7.668, -10.667], [4.716, 7.67, -10.658], [4.698, 5.694, -10.476], [1.578, 5.696, -10.469], [4.717, 0.584, -10.371], [1.575, 0.583, -10.369], [4.722, 2.519, -10.309], [1.576, 2.518, -10.3], [1.571, 8.282, -8.732], [4.717, 8.283, -8.728], [4.707, 5.135, -8.629], [1.578, 5.136, -8.626], [4.718, 10.166, -8.591], [1.573, 10.165, -8.59], [4.719, 3.235, -8.54], [1.573, 3.236, -8.535], [6.29, 7.646, -7.786], [3.144, 7.648, -7.784], [6.288, 5.69, -7.729], [3.144, 5.693, -7.717], [6.291, 0.575, -7.698], [3.146, 0.575, -7.696], [3.147, 2.547, -7.67], [6.29, 2.548, -7.669], [3.145, -0.004, -5.893], [3.145, 8.299, -5.932], [3.145, 5.117, -5.903], [3.146, 3.22, -5.872], [-0.0, -0.004, -5.894], [0.0, 8.298, -5.932], [-0.001, 5.117, -5.908], [-0.0, 3.221, -5.872], [1.573, 7.647, -4.994], [1.573, 5.681, -4.994], [1.573, 2.55, -4.994], [1.573, 0.584, -4.994], [4.718, 7.647, -4.994], [4.718, 5.681, -4.994], [4.718, 2.55, -4.994], [4.718, 0.584, -4.994], [4.718, 0.012, -3.178], [4.718, 8.314, -3.178], [4.718, 5.109, -3.178], [4.718, 3.217, -3.178], [1.573, 0.012, -3.178], [1.573, 8.314, -3.178], [1.573, 5.109, -3.178], [1.573, 3.217, -3.178], [3.145, 7.647, -2.27], [3.145, 5.681, -2.27], [3.145, 2.55, -2.27], [3.145, 0.584, -2.27], [0.0, 7.647, -2.27], [0.0, 5.681, -2.27], [0.0, 2.55, -2.27], [0.0, 0.584, -2.27], [0.0, 0.012, -0.454], [0.0, 8.314, -0.454], [0.0, 5.109, -0.454], [0.0, 3.217, -0.454], [3.145, 0.012, -0.454], [3.145, 8.314, -0.454], [3.145, 5.109, -0.454], [3.145, 3.217, -0.454], [4.718, 7.647, 0.454], [4.718, 5.681, 0.454], [4.718, 2.55, 0.454], [4.718, 0.584, 0.454], [1.573, 7.647, 0.454], [1.573, 5.681, 0.454], [1.573, 2.55, 0.454], [1.573, 0.584, 0.454], [1.573, 0.012, 2.27], [1.573, 8.314, 2.27], [1.573, 5.109, 2.27], [1.573, 3.217, 2.27], [4.718, 0.012, 2.27], [4.718, 8.314, 2.27], [4.718, 5.109, 2.27], [4.718, 3.217, 2.27], [0.0, 7.647, 3.178], [0.0, 5.681, 3.178], [0.0, 2.55, 3.178], [0.0, 0.584, 3.178], [3.145, 7.647, 3.178], [3.145, 5.681, 3.178], [3.145, 2.55, 3.178], [3.145, 0.584, 3.178], [3.145, 0.012, 4.994], [3.145, 8.314, 4.994], [3.145, 5.109, 4.994], [3.145, 3.217, 4.994], [0.0, 0.012, 4.994], [0.0, 8.314, 4.994], [0.0, 5.109, 4.994], [0.0, 3.217, 4.994], [1.576, 7.65, 5.905], [1.57, 5.686, 5.906], [1.57, 2.552, 5.905], [1.575, 0.588, 5.906], [4.723, 7.648, 5.9], [4.717, 5.687, 5.896], [4.714, 2.551, 5.899], [4.719, 0.59, 5.895], [4.729, 10.207, 7.708], [4.707, 5.11, 7.708], [1.588, 10.209, 7.727], [1.558, 5.111, 7.727], [4.683, 3.217, 7.71], [4.753, 8.314, 7.71], [1.542, 3.215, 7.721], [1.603, 8.313, 7.721], [0.001, 0.589, 8.618], [3.144, 5.686, 8.619], [6.266, 5.689, 8.631], [6.249, 2.554, 8.622], [3.17, 0.592, 8.63], [3.187, 7.651, 8.622], [3.113, 2.552, 8.633], [0.032, 7.65, 8.634], [3.128, 5.106, 10.428], [0.017, 10.203, 10.426], [6.22, 5.113, 10.452], [3.216, 10.21, 10.451], [6.173, 3.225, 10.423], [3.264, 8.323, 10.423], [3.048, 3.214, 10.451], [0.098, 8.312, 10.452], [1.55, 5.708, 11.265], [1.595, 0.61, 11.262], [1.7, 7.652, 11.353], [1.447, 2.554, 11.351], [4.618, 2.562, 11.389], [4.818, 7.659, 11.391], [4.662, 5.703, 11.427], [4.773, 0.606, 11.426], [1.44, 5.093, 13.011], [1.706, 10.187, 13.007], [2.156, 8.397, 13.084], [0.99, 3.302, 13.08], [4.279, 3.302, 13.134], [5.158, 8.398, 13.134], [4.285, 5.19, 13.289], [5.152, 0.089, 13.287], [2.54, 1.161, 14.085], [0.604, 6.259, 14.093], [0.519, 8.177, 14.435], [3.67, 8.035, 14.468], [5.775, 2.931, 14.454], [2.63, 3.08, 14.432], [2.336, 5.957, 15.448], [0.797, 0.859, 15.434], [3.896, 0.865, 15.557], [5.53, 5.965, 15.56], [5.429, 9.044, 16.488], [3.999, 3.953, 16.484], [0.837, 3.924, 16.498], [2.3, 9.016, 16.505], [0.739, 7.027, 17.475], [2.403, 1.94, 17.471], [3.891, 7.006, 17.474], [5.544, 1.913, 17.459], [5.503, 4.983, 18.493], [2.368, 4.998, 18.456], [0.768, 10.088, 18.442], [3.922, 10.071, 18.478], [0.782, 2.941, 19.429], [3.944, 2.95, 19.433], [2.348, 8.031, 19.459], [5.485, 8.04, 19.456], [2.36, 0.903, 20.416], [5.508, 0.907, 20.399], [3.915, 5.991, 20.45], [0.766, 5.985, 20.439], [3.928, 9.025, 21.439], [0.772, 9.033, 21.413], [5.503, 3.944, 21.454], [2.359, 3.96, 21.408], [5.509, 6.985, 22.455], [2.339, 6.972, 22.472], [0.769, 1.903, 22.408], [3.939, 1.913, 22.397]]}}, {"contact_face": "(211)", "contact_strains_percent": [2.6, -3.6], "area_angstrom2": 48.1, "formula": "Al26Ga24Mo41N57", "electron_barrier_eV": 2.02, "hole_barrier_eV": 2.16, "interface_energy_J_per_m2": 1.99, "rough_electron_barrier_at_the_opposite_face_eV": 1.76, "k_mesh": [6, 4, 1], "largest_force_eV_per_angstrom": 0.115, "relaxation_settled": true, "thickest_mixed_layer_angstrom": 0.4, "contact_atoms": 41, "contact_atoms_over_3.6_angstrom_from_the_semiconductors": 20, "structure_from_the_learned_potential": {"lattice_angstrom": [[0.0, 5.098, 0.0], [-9.436, 0.0, 0.0], [1.95, 0.771, 37.421]], "species": ["Mo", "Mo", "Mo", "Mo", "Mo", "Mo", "Mo", "Mo", "Mo", "Mo", "Mo", "Mo", "N", "N", "N", "N", "N", "N", "Al", "Al", "Al", "Ga", "Ga", "N", "N", "Ga", "N", "N", "N", "Al", "N", "Al", "Al", "N", "Ga", "N", "Ga", "N", "Ga", "Al", "N", "Al", "N", "Al", "N", "Ga", "N", "Ga", "N", "Ga", "N", "Al", "N", "Al", "N", "Al", "N", "Ga", "N", "Ga", "N", "Ga", "N", "Al", "N", "Al", "N", "Al", "N", "Ga", "N", "Ga", "N", "Ga", "N", "Al", "N", "Al", "N", "Al", "N", "Ga", "N", "Ga", "N", "Ga", "N", "Al", "N", "Al", "N", "Al", "N", "Ga", "N", "Ga", "N", "Ga", "N", "Al", "Al", "N", "Al", "N", "N", "N", "N", "Ga", "N", "Ga", "Ga", "Al", "Al", "N", "N", "N", "Mo", "N", "N", "N", "Mo", "Mo", "Mo", "Mo", "Mo", "Mo", "Mo", "Mo", "Mo", "Mo", "Mo", "Mo", "Mo", "Mo", "Mo", "Mo", "Mo", "Mo", "Mo", "Mo", "Mo", "Mo", "Mo", "Mo", "Mo", "Mo", "Mo", "Mo"], "cartesian_positions_angstrom": [[-7.308, 0.874, -16.279], [-4.925, 2.196, -16.166], [-0.253, 4.653, -16.175], [-2.587, 3.421, -16.14], [-7.655, 3.17, -14.974], [-5.306, 4.556, -14.925], [-2.99, 0.66, -14.84], [-0.599, 1.826, -14.804], [-7.806, 0.42, -13.837], [-0.875, 4.121, -13.667], [-3.416, 3.092, -13.468], [-5.892, 2.434, -13.224], [-5.987, 0.465, -13.072], [-2.716, 5.008, -13.042], [-0.101, 0.787, -13.026], [-0.085, 3.366, -11.48], [-6.256, 3.157, -11.417], [-3.19, 3.125, -11.36], [-6.217, 5.055, -11.263], [-0.022, 0.109, -11.225], [-3.085, 5.032, -11.224], [-7.957, 2.602, -10.585], [-1.554, 2.577, -10.505], [-7.817, 0.622, -10.456], [-4.675, 0.524, -10.385], [-4.687, 2.471, -10.392], [-1.578, 0.634, -10.345], [-7.873, 3.216, -8.719], [-1.582, 3.219, -8.652], [-7.857, 5.112, -8.618], [-4.725, 3.186, -8.62], [-1.567, 5.11, -8.565], [-4.707, 5.076, -8.56], [-6.293, 0.574, -7.716], [-9.435, 2.56, -7.744], [-9.418, 0.592, -7.712], [-6.321, 2.54, -7.737], [-3.145, 0.576, -7.686], [-3.132, 2.538, -7.708], [-6.293, 0.007, -5.89], [-6.297, 3.208, -5.922], [-3.144, 0.005, -5.876], [-3.146, 3.211, -5.904], [-9.431, 0.011, -5.892], [-9.434, 3.212, -5.922], [-7.864, 2.55, -4.994], [-7.864, 0.584, -4.994], [-4.718, 2.55, -4.994], [-4.718, 0.584, -4.994], [-1.573, 2.55, -4.994], [-1.573, 0.584, -4.994], [-4.718, 0.012, -3.178], [-4.718, 3.217, -3.178], [-1.573, 0.012, -3.178], [-1.573, 3.217, -3.178], [-7.864, 0.012, -3.178], [-7.864, 3.217, -3.178], [-6.291, 2.55, -2.27], [-6.291, 0.584, -2.27], [-3.145, 2.55, -2.27], [-3.145, 0.584, -2.27], [-9.436, 2.55, -2.27], [-9.436, 0.584, -2.27], [-3.145, 0.012, -0.454], [-3.145, 3.217, -0.454], [-9.436, 0.012, -0.454], [-9.436, 3.217, -0.454], [-6.291, 0.012, -0.454], [-6.291, 3.217, -0.454], [-4.718, 2.55, 0.454], [-4.718, 0.584, 0.454], [-1.573, 2.55, 0.454], [-1.573, 0.584, 0.454], [-7.864, 2.55, 0.454], [-7.864, 0.584, 0.454], [-1.573, 0.012, 2.27], [-1.573, 3.217, 2.27], [-7.864, 0.012, 2.27], [-7.864, 3.217, 2.27], [-4.718, 0.012, 2.27], [-4.718, 3.217, 2.27], [-3.145, 2.55, 3.178], [-3.145, 0.584, 3.178], [-9.436, 2.55, 3.178], [-9.436, 0.584, 3.178], [-6.291, 2.55, 3.178], [-6.291, 0.584, 3.178], [-9.436, 0.012, 4.994], [-9.436, 3.217, 4.994], [-6.291, 0.012, 4.994], [-6.291, 3.217, 4.994], [-3.145, 0.012, 4.994], [-3.145, 3.217, 4.994], [-1.574, 2.54, 5.913], [-1.564, 0.574, 5.907], [-7.861, 2.561, 5.89], [-7.864, 0.6, 5.879], [-4.723, 2.55, 5.89], [-4.722, 0.591, 5.897], [-7.847, 5.13, 7.654], [-1.607, 5.08, 7.723], [-4.726, 3.242, 7.705], [-4.675, 5.127, 7.723], [-7.873, 3.244, 7.723], [-1.579, 3.18, 7.793], [-3.13, 0.548, 8.59], [-6.299, 0.703, 8.559], [-3.211, 2.438, 8.579], [-9.411, 0.557, 8.584], [-9.411, 2.505, 8.635], [-6.283, 2.666, 8.636], [-9.304, 4.999, 10.28], [-6.387, 0.308, 10.333], [-6.284, 3.471, 10.426], [-3.619, 2.669, 10.51], [-9.354, 3.132, 10.502], [-1.994, 3.509, 11.143], [-7.94, 0.525, 11.352], [-1.228, 0.213, 11.563], [-5.064, 0.64, 11.58], [-3.101, 1.035, 11.677], [-4.77, 3.774, 11.758], [-7.608, 3.375, 12.018], [-0.265, 1.89, 12.227], [-7.704, 0.442, 13.436], [-5.349, 1.636, 13.432], [-0.678, 4.332, 13.516], [-2.917, 2.933, 13.543], [-5.733, 3.991, 14.633], [-8.096, 2.791, 14.697], [-3.386, 0.198, 14.715], [-1.006, 1.522, 14.802], [-3.781, 2.527, 16.051], [-1.408, 3.839, 16.054], [-6.132, 1.247, 16.01], [-8.472, 5.084, 16.039], [-4.166, 4.856, 17.292], [-1.802, 1.047, 17.344], [-6.519, 3.578, 17.294], [-8.88, 2.323, 17.338], [-4.542, 2.102, 18.594], [-2.198, 3.391, 18.668], [-6.908, 0.81, 18.603], [-9.269, 4.647, 18.646], [-4.95, 4.429, 19.916], [-2.591, 0.628, 19.94], [-7.331, 3.135, 19.939], [-0.22, 1.878, 19.952]]}, "structure_relaxed_in_r2scan": {"lattice_angstrom": [[0.0, 5.098, 0.0], [-9.436, 0.0, 0.0], [1.955, 0.717, 37.439]], "species": ["Mo", "Mo", "Mo", "Mo", "Mo", "Mo", "Mo", "Mo", "Mo", "Mo", "Mo", "Mo", "N", "N", "N", "N", "N", "N", "Al", "Al", "Al", "Ga", "Ga", "N", "N", "Ga", "N", "N", "N", "Al", "N", "Al", "Al", "N", "Ga", "N", "Ga", "N", "Ga", "Al", "N", "Al", "N", "Al", "N", "Ga", "N", "Ga", "N", "Ga", "N", "Al", "N", "Al", "N", "Al", "N", "Ga", "N", "Ga", "N", "Ga", "N", "Al", "N", "Al", "N", "Al", "N", "Ga", "N", "Ga", "N", "Ga", "N", "Al", "N", "Al", "N", "Al", "N", "Ga", "N", "Ga", "N", "Ga", "N", "Al", "N", "Al", "N", "Al", "N", "Ga", "N", "Ga", "N", "Ga", "N", "Al", "Al", "N", "Al", "N", "N", "N", "N", "Ga", "N", "Ga", "Ga", "Al", "Al", "N", "N", "N", "Mo", "N", "N", "N", "Mo", "Mo", "Mo", "Mo", "Mo", "Mo", "Mo", "Mo", "Mo", "Mo", "Mo", "Mo", "Mo", "Mo", "Mo", "Mo", "Mo", "Mo", "Mo", "Mo", "Mo", "Mo", "Mo", "Mo", "Mo", "Mo", "Mo", "Mo"], "cartesian_positions_angstrom": [[-7.254, 0.909, -16.27], [-4.893, 2.229, -16.172], [-0.215, 4.692, -16.227], [-2.544, 3.468, -16.19], [-7.663, 3.205, -14.964], [-5.237, 4.58, -14.911], [-2.973, 0.701, -14.853], [-0.561, 1.868, -14.764], [-7.794, 0.422, -13.855], [-0.918, 4.166, -13.741], [-3.38, 3.123, -13.459], [-5.907, 2.438, -13.267], [-6.004, 0.499, -13.043], [-2.741, 5.062, -13.048], [-0.078, 0.783, -13.024], [-0.083, 3.369, -11.429], [-6.257, 3.162, -11.408], [-3.202, 3.14, -11.36], [-6.228, 5.047, -11.261], [-0.021, 0.104, -11.239], [-3.092, 5.045, -11.232], [-7.952, 2.602, -10.593], [-1.559, 2.582, -10.509], [-7.823, 0.624, -10.446], [-4.68, 0.532, -10.379], [-4.71, 2.478, -10.407], [-1.579, 0.64, -10.348], [-7.869, 3.217, -8.702], [-1.587, 3.223, -8.638], [-7.86, 5.116, -8.628], [-4.725, 3.188, -8.613], [-1.569, 5.114, -8.576], [-4.708, 5.08, -8.571], [-6.293, 0.577, -7.71], [-9.436, 2.563, -7.75], [-9.421, 0.595, -7.708], [-6.32, 2.541, -7.739], [-3.146, 0.58, -7.682], [-3.136, 2.54, -7.713], [-6.294, 0.006, -5.897], [-6.296, 3.207, -5.914], [-3.145, 0.005, -5.883], [-3.146, 3.21, -5.897], [-9.432, 0.011, -5.899], [-9.434, 3.212, -5.916], [-7.864, 2.55, -4.994], [-7.864, 0.584, -4.994], [-4.718, 2.55, -4.994], [-4.718, 0.584, -4.994], [-1.573, 2.55, -4.994], [-1.573, 0.584, -4.994], [-4.718, 0.012, -3.178], [-4.718, 3.217, -3.178], [-1.573, 0.012, -3.178], [-1.573, 3.217, -3.178], [-7.864, 0.012, -3.178], [-7.864, 3.217, -3.178], [-6.291, 2.55, -2.27], [-6.291, 0.584, -2.27], [-3.145, 2.55, -2.27], [-3.145, 0.584, -2.27], [-9.436, 2.55, -2.27], [-9.436, 0.584, -2.27], [-3.145, 0.012, -0.454], [-3.145, 3.217, -0.454], [-9.436, 0.012, -0.454], [-9.436, 3.217, -0.454], [-6.291, 0.012, -0.454], [-6.291, 3.217, -0.454], [-4.718, 2.55, 0.454], [-4.718, 0.584, 0.454], [-1.573, 2.55, 0.454], [-1.573, 0.584, 0.454], [-7.864, 2.55, 0.454], [-7.864, 0.584, 0.454], [-1.573, 0.012, 2.27], [-1.573, 3.217, 2.27], [-7.864, 0.012, 2.27], [-7.864, 3.217, 2.27], [-4.718, 0.012, 2.27], [-4.718, 3.217, 2.27], [-3.145, 2.55, 3.178], [-3.145, 0.584, 3.178], [-9.436, 2.55, 3.178], [-9.436, 0.584, 3.178], [-6.291, 2.55, 3.178], [-6.291, 0.584, 3.178], [-9.436, 0.012, 4.994], [-9.436, 3.217, 4.994], [-6.291, 0.012, 4.994], [-6.291, 3.217, 4.994], [-3.145, 0.012, 4.994], [-3.145, 3.217, 4.994], [-1.577, 2.54, 5.92], [-1.56, 0.578, 5.888], [-7.86, 2.562, 5.9], [-7.864, 0.602, 5.875], [-4.723, 2.549, 5.901], [-4.728, 0.593, 5.881], [-7.854, 5.135, 7.661], [-1.612, 5.086, 7.717], [-4.734, 3.248, 7.707], [-4.683, 5.133, 7.718], [-7.878, 3.246, 7.727], [-1.588, 3.186, 7.774], [-3.136, 0.571, 8.528], [-6.306, 0.705, 8.552], [-3.217, 2.447, 8.597], [-9.421, 0.563, 8.578], [-9.43, 2.51, 8.632], [-6.286, 2.667, 8.654], [-9.292, 5.007, 10.293], [-6.373, 0.308, 10.336], [-6.255, 3.47, 10.437], [-3.55, 2.691, 10.55], [-9.433, 3.133, 10.481], [-1.981, 3.575, 11.191], [-7.919, 0.545, 11.341], [-1.22, 0.285, 11.562], [-5.019, 0.642, 11.544], [-3.07, 1.087, 11.826], [-4.785, 3.815, 11.815], [-7.573, 3.368, 12.045], [-0.2, 1.908, 12.28], [-7.67, 0.424, 13.434], [-5.333, 1.578, 13.469], [-0.624, 4.357, 13.525], [-2.898, 2.966, 13.574], [-5.719, 3.962, 14.658], [-8.085, 2.779, 14.74], [-3.386, 0.207, 14.772], [-1.01, 1.512, 14.834], [-3.784, 2.523, 16.092], [-1.402, 3.818, 16.094], [-6.147, 1.23, 16.047], [-8.458, 5.068, 16.061], [-4.148, 4.85, 17.332], [-1.768, 1.034, 17.38], [-6.498, 3.566, 17.333], [-8.874, 2.318, 17.372], [-4.517, 2.082, 18.614], [-2.181, 3.366, 18.676], [-6.887, 0.79, 18.625], [-9.242, 4.629, 18.654], [-4.912, 4.412, 19.93], [-2.546, 0.606, 19.958], [-7.293, 3.111, 19.943], [-0.193, 1.873, 19.968]]}}], "notes_on_the_results": {"known_limit": "This design's search didn't favour stoichiometric faces. ", "notes": ["in cells 1 and 3 the two interfaces together hold much more N than the semiconductor's formula gives, as the search could add and remove atoms; a real contact with less N to draw on could have another barrier", "the chemical potentials given are in the middle of the range that the two crystals allow; the search could add or remove atoms at those, as if from a reservoir, and the interface energy includes what that gained; had the two crystals been their only source, with pure elements left over, the same cells would give about 3.2 J/m², or less if those elements reacted in turn"]}, "run_times": ["structure search with the learned potential PET-MAD, 7 runs (146 to 212 atoms): 505 to 811 s each on 16 vCPUs (AMD EPYC).", "r²SCAN relaxation in our DFT code, 3 runs (148 to 212 atoms): 247 to 369 s each on 16 vCPUs (AMD EPYC, Intel Xeon).", "r²SCAN single point in our DFT code (207 atoms): 1,097 s on 16 vCPUs (AMD EPYC).", "r²SCAN single point in our DFT code, 2 runs (148 to 212 atoms): 169 to 236 s each on 16 vCPUs (AMD EPYC)."]}